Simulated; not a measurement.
{"formula": "CaB2O2(OH)4", "space_group": "C2/c", "property": "electric field gradients and quadrupole couplings", "method": {"name": "r²SCAN", "program": "dft", "known_error": "In our tests on 74 crystals, 83 quadrupole couplings of various elements lay typically 10% from the measured ones, and within 25% four times in five, though small ones can be far off."}, "notes": ["The gradients are for atoms at rest. Vzz is the tensor's principal value of largest size. A coupling is the size of eQVzz/h, for the isotope's tabulated quadrupole moment Q (Stone, IAEA, INDC(NDS)-0833, 2021). A site's number counts its element's sites in the structure's order.", "Our tests had no ²H. Where water or a CH₃, NH₃ or NH₄ group turns, a measured coupling is an average, and can be far smaller.", "The remaining notes are on the crystal's structure and ground state.", "The gap in r²SCAN is typically 20 to 30% too narrow, by our tests."], "caution": "Some of these results are doubtful; see the notes after them.", "values": {"sites": {"Ca": {"Vzz_1e21_V_per_m2": 2.43, "asymmetry": 0.75, "isotope": "43Ca", "quadrupole_coupling_size_MHz": 2.39, "highest_NQR_line_MHz": 0.482}, "H1": {"Vzz_1e21_V_per_m2": 3.43, "asymmetry": 0.09, "isotope": "2H", "quadrupole_coupling_size_MHz": 0.237, "highest_NQR_line_MHz": 0.183}, "H2": {"Vzz_1e21_V_per_m2": 4.07, "asymmetry": 0.09, "isotope": "2H", "quadrupole_coupling_size_MHz": 0.281, "highest_NQR_line_MHz": 0.217}, "B": {"Vzz_1e21_V_per_m2": 0.36, "asymmetry": 0.65, "Vzz_axis": "at 74° to its shortest bond (to O)", "isotope": "11B", "quadrupole_coupling_size_MHz": 0.356, "highest_NQR_line_MHz": 0.19}, "O1": {"Vzz_1e21_V_per_m2": 12.7, "asymmetry": 0.77, "isotope": "17O", "quadrupole_coupling_size_MHz": 7.85, "highest_NQR_line_MHz": 2.16}, "O2": {"Vzz_1e21_V_per_m2": 10.5, "asymmetry": 0.8, "isotope": "17O", "quadrupole_coupling_size_MHz": 6.47, "highest_NQR_line_MHz": 1.77}, "O3": {"Vzz_1e21_V_per_m2": 8.61, "asymmetry": 0.56, "isotope": "17O", "quadrupole_coupling_size_MHz": 5.33, "highest_NQR_line_MHz": 1.52}}}, "structure": {"cell": {"a": 10.02, "b": 9.524, "c": 4.42, "beta": 90.97}, "sites": [["Ca", "4e", 0, 0.2101, 0.25], ["H", "8f", 0.1149, 0.4759, 0.369], ["H", "8f", 0.2025, 0.2801, 0.7262], ["B", "8f", 0.2082, 0.0689, 0.8113], ["O", "8f", 0.1429, 0.2007, 0.7061], ["O", "8f", 0.142, 0.4166, 0.1997], ["O", "8f", 0.1669, 0.049, 0.1238]], "relaxed_in": "r²SCAN", "starting_structure": "a measured one from the Crystallography Open Database"}, "ground_state": {"method": "r²SCAN", "program": "dft", "energy_above_hull_meV_per_atom": 0, "magnetic_order": "none"}, "notes_on_the_results": {"notes": ["By Löwdin's projections, B's p orbital along the axis of Vzz holds 0.58 electrons, and the two across it 0.59 each on average. These counts move charge from anions to cations, so they compare only between sites with like neighbours, and to about 0.03 electron. In our tests an imbalance of under 0.2 electron followed the gradient poorly.", "Where the asymmetry is near 1, Vzz's sign and axis say little."]}, "run_times": {"this_property": ["r²SCAN single point with electric field gradients (26 atoms, 180 k-points): 6 s on 16 vCPUs (AMD EPYC).", "r²SCAN single point (26 atoms, 180 k-points): 9 s on 16 vCPUs (AMD EPYC).", "Together these used 4.0 vCPU-minutes."]}}